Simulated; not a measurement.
{"formula": "BaCuScS3", "space_group": "Cmcm", "property": "point defect", "of": {"defect": "Cu vacancy"}, "method": {"name": "DD-RSH-CAM supercell at one k-point, with the atoms held where r²SCAN left them after a search in PBEsol, and corrected for its size", "program": "VASP 6.6.1, with our DFT code for the band gap and the permittivities, and pydefect 0.10.1 for the correction", "known_error": "This sort of defect wasn't checked systematically, but donors' levels deeper than 0.1 eV were 0.4 eV from measured ones on average, and anion vacancies' 0.2 eV."}, "notes": ["Charges from +1 to −1 were calculated, in a supercell of 60 atoms whose images lie 9.8 Å apart. There, at one mean-value k-point, away from Γ, VASP relaxed eight defect structures with PBEsol, and then, with r²SCAN, the best at each charge that the defect held. A relaxation stops, often at its first step in the second functional, once it is predicted to gain under 4 meV more in the first or 8 meV in the second, and that gain is counted. One that runs out of steps may have up to 50 meV left. The size correction (after Kumagai and Oba) uses a static permittivity of 13.6 to 19.8 by axis.", "The remaining notes are on the crystal's structure and ground state.", "r²SCAN puts Cu's and Ag's filled d levels too high, so such a compound's gap is typically 0.6 to 1.1 eV too narrow, and can close."], "caution": "Some of these results are doubtful; see the notes after them.", "values": {"host_band_gap_eV": 2.24, "stable_charges": [1, -1], "further_charges_may_be_stable": true, "transition_levels": [{"charges": "+1/-1", "above_valence_band_eV": 0.2, "below_conduction_band_eV": 2.05}]}, "structure": {"cell": {"a": 3.894, "b": 13.446, "c": 9.804}, "sites": [["Ba", "4c", 0, 0.256, 0.25], ["Cu", "4c", 0, 0.5329, 0.25], ["Sc", "4a", 0, 0, 0], ["S", "4c", 0, 0.9375, 0.25], ["S", "8f", 0, 0.3732, 0.5544]], "relaxed_in": "r²SCAN", "starting_structure": "a calculated one from the Materials Project"}, "ground_state": {"method": "r²SCAN", "program": "our DFT code", "energy_above_hull_meV_per_atom": 0, "magnetic_order": "none"}, "notes_on_the_results": {"notes": ["VASP then ran DD-RSH-CAM on three of the defect's structures and on the perfect cell, with the atoms held. Those are the states that were stable in r²SCAN or might become so, and the hybrid hasn't tested any other charge. The valence-band top is the perfect cell's highest level, moved by r²SCAN's step from its k-point to the true top, and the gap of 2.2 eV is DD-RSH-CAM's by our DFT code. DD-RSH-CAM's share of exact exchange falls from 100% at short range to 14% at long range, which is the inverse of the crystal's electronic permittivity, and is half way between at 0.4 Å. In our tests DD-RSH-CAM gives Cu₂O its measured gap, but makes those of CuCl, CuBr and CuI 0.5 to 0.8 eV too wide.", "As the Fermi level rises through the gap, the defect's charge goes from +1 to −1. (+1/−1) lies 0.20 eV above the valence-band top and 2.05 eV below the conduction-band bottom. It takes more than one electron at once (negative U), and there the charge 0 lies 0.16 eV higher by a hydrogen-like estimate.", "Counting from the valence-band top, the study from r²SCAN's energies, in HSE06's gap of 1.8 eV, has (0/−1) shallow, about 0.032 eV from the valence-band top by a hydrogen-like model.", "At a charge of −1, its 4 nearest S (at first 2.30 to 2.33 Å away) move about 0.05 Å outwards. At a charge of +1, its 4 nearest S (at first 2.30 to 2.33 Å away) move by up to 0.1 Å outwards and 0.8 Å inwards, and two S have formed a bond of 2.12 Å.", "In DD-RSH-CAM some of the charge is in a band at a charge of 0, so that state is left out.", "At a charge of +1, DD-RSH-CAM leaves a force of 0.8 eV/Å, net of any in the perfect cell, on an atom, so that state might gain up to some tenths of an eV by relaxing.", "A charge of 0 came out stable in r²SCAN, and here its energy is only an estimate, so the level that skips it may be false."]}, "run_times": {"this_property": ["Our DFT code, r²SCAN DFPT permittivity and Born charges with their ground state (12 atoms, 96 k-points, further k-points of its own for the field's response): 29 s on 16 vCPUs (AMD EPYC).", "Our DFT code, RPA@r²SCAN dielectric matrix at one q-point with its ground state (12 atoms, 3 k-points, 1,071 empty bands, 150 eV screening cutoff): 25 s on 16 vCPUs (AMD EPYC).", "Our DFT code, DD-RSH-CAM single point (12 atoms, 81 k-points): 2.9 min on 16 vCPUs (AMD EPYC).", "Our DFT code, DD-RSH-CAM's screened stand-in single point with band energies (12 atoms, 81 k-points, bands at 1 k-point): 2.7 min on 16 vCPUs (AMD EPYC).", "Our DFT code, r²SCAN single point (12 atoms, 48 k-points): 8 s on 4 vCPUs (AMD EPYC).", "Our DFT code, HSE06 single point with band energies (12 atoms, 81 k-points, bands at 1 k-point): 2.0 min on 16 vCPUs (AMD EPYC).", "Our DFT code, r²SCAN single point with band energies (12 atoms, 96 k-points, bands at 4 k-points): 14 s on 4 vCPUs (AMD EPYC).", "Our DFT code, r²SCAN DFPT Γ-point phonons, permittivity and Born charges with their ground state (12 atoms, 96 k-points, further k-points of its own for the field's response): 51 s on 16 vCPUs (AMD EPYC).", "pydefect, finite-size charge corrections, 10 runs: 2 to 3 s each on 4 vCPUs, summing to 23 s.", "Its runs, timed or not, include those on the perfect crystal, and the semilocal search for the defect's structures."]}}